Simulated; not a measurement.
{"formula": "CuIn3P2Te2", "space_group": "P-4m2", "property": "point defect", "of": {"defect": "In on Cu's site"}, "method": {"name": "r²SCAN+rVV10 supercell at one k-point, searched from several starting structures in PBEsol, corrected for its size, and set against HSE06's band edges", "program": "VASP 6.6.1, with our DFT code for the band edges and the permittivity, and pydefect 0.10.1 for the correction", "known_error": "This sort of defect wasn't checked systematically, but donors' levels deeper than 0.1 eV were 0.4 eV from measured ones on average, and anion vacancies' 0.6 eV; formation energies were 0.5 eV off for Schottky and Frenkel pairs, nearly all in halides, and a like calculation of neutral oxygen vacancies was 0.8 eV off."}, "notes": ["Charges from +2 to 0 were calculated, in a supercell of 48 atoms whose images lie 9.5 Å apart. There, at one mean-value k-point, away from Γ, VASP relaxed nine defect structures with PBEsol, and then, with r²SCAN+rVV10, the best at each charge that the defect held. A relaxation stops, often at its first step in the second functional, once it is predicted to gain under 4 meV more in the first or 8 meV in the second, and that gain is counted. One that runs out of steps may have up to 50 meV left. The size correction (after Kumagai and Oba) uses a static permittivity of 12.0 to 12.2 by axis, from our DFT code's perturbation theory with r²SCAN. That functional gives this crystal a direct gap of only 0.32 eV, so the permittivity is a rough one, from a coarse k-mesh that avoids the points of high symmetry.", "Only the nearest neighbours are listed, so longer bonds may be left out.", "The remaining notes are on the crystal's structure and ground state.", "The ground state's two gaps alone don't show whether spin–orbit coupling has inverted the bands.", "r²SCAN+rVV10 puts Cu's and Ag's filled d levels too high, so such a compound's gap is typically 0.6 to 1.1 eV too narrow, and can close.", "With spin–orbit coupling a gap in r²SCAN+rVV10 is usually too narrow, unless the bands are inverted, so it needn't be nearer the real one than the gap without."], "caution": "Some of these results are doubtful; see the notes after them.", "structure": {"cell": {"a": 4.262, "c": 12.137}, "sites": [["Cu", "1a", 0, 0, 0], ["In", "1d", 0, 0, 0.5], ["In", "2f", 0.5, 0.5, 0.2639], ["P", "2g", 0, 0.5, 0.3817], ["Te", "2g", 0, 0.5, 0.8845]], "relaxed_in": "r²SCAN+rVV10", "starting_structure": "a calculated one, made by putting other elements into a structure from the Materials Project or the Crystallography Open Database and relaxing it with the learned potential PET-OMat"}, "values": {"host_band_gap_eV": 0.8, "stable_charges": [2, 1, 0], "further_charges_may_be_stable": true, "transition_levels": [{"charges": "+2/+1", "above_valence_band_eV": 0.77, "below_conduction_band_eV": 0.03, "kind": "shallow donor"}, {"charges": "+1/0", "above_valence_band_eV": 0.8, "below_conduction_band_eV": 0.01, "kind": "shallow donor"}], "formation_energy_with_fermi_level_at_valence_band_top_eV": {"+2": -0.04, "+1": 0.74, "0": 1.53}, "formation_energy_with_fermi_level_in_mid_gap_eV": 0.77, "growth_for_these_energies": {"favours_the_defect": "most", "chemical_potentials_from_elements_at_0_K_eV": {"In": -0.48, "Cu": -0.07}, "in_equilibrium_with": ["the phases into which the crystal would decompose, in its place", "solid Cu₂P from Alexandria", "solid InP from the Materials Project", "solid InTe (structure by analogy)", "solid CuIn₅Te₈ from the Materials Project"]}}, "ground_state": {"method": "r²SCAN+rVV10", "program": "our DFT code", "energy_above_hull_meV_per_atom": 12, "magnetic_order": "none"}, "notes_on_the_results": {"notes": ["Aligned by the mean electrostatic potential, HSE06's valence-band top lies 0.38 eV below r²SCAN+rVV10's, and its conduction-band bottom 0.11 eV above r²SCAN+rVV10's, whose gap is 0.31 eV with the supercell's settings. These values leave out spin–orbit coupling, which narrows the ground state's gap by 0.12 eV. Unless it is said below, a deep level stays put while those edges move, so its depth changes by that edge's shift.", "The level (+2/+1) is shallow: no deeper state of its electron was found by a search that began in PBEsol, and a hydrogen-like model with a calculated band mass of 0.084 free-electron masses binds it by roughly 0.031 eV. The level (+1/0) is shallow: no deeper state of its electron was found by a search that began in PBEsol, and a hydrogen-like model with a calculated band mass of 0.084 free-electron masses binds it by under 0.01 eV.", "At a charge of +2, it has 4 Te at 2.76 Å, where Cu had 4 Te at 2.55 Å.", "These energies put the crystal 12 meV per atom above its competing phases of other formulas, which is within the functional's error, so it is taken as level with them, which narrows the chemical potentials' range or fixes them.", "No run was made at a negative charge, since the search stops where PBEsol shows no level of the defect's own for more electrons, so such a state isn't ruled out.", "With the Fermi level less than 0.02 eV above the valence-band top its energy is below zero, so it would form until it had pushed the Fermi level back."]}, "run_times": {"this_property": ["Our DFT code, r²SCAN single point, 2 runs (8 atoms): 10 s (50 k-points) and 14 s (243 k-points) on 4 vCPUs (AMD EPYC).", "Our DFT code, r²SCAN single point with band energies, 4 runs (8 atoms): from 10 s (147 k-points, bands at 4 k-points) to 25 s (100 k-points, bands at 78 k-points) on 4 vCPUs (AMD EPYC), summing to 58 s.", "Our DFT code, HSE06 single point with band energies (8 atoms, 147 k-points, bands at 3 k-points): 2.2 min on 16 vCPUs (AMD EPYC).", "Our DFT code, HSE06 single point (8 atoms, 147 k-points): 69 s on 16 vCPUs (AMD EPYC).", "Our DFT code, r²SCAN DFPT permittivity and Born charges with their ground state (8 atoms, 36 k-points): 4.1 min on 4 vCPUs (AMD EPYC).", "Our DFT code, r²SCAN DFPT Γ-point phonons with their ground state (8 atoms, 36 k-points): 12 min on 4 vCPUs (AMD EPYC).", "pydefect, finite-size charge corrections, 7 runs: 2 to 3 s each on 4 vCPUs, summing to 19 s.", "Its runs, timed or not, include those on the perfect crystal, and any on an element, but not those behind its hull of competing phases."]}}